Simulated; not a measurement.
{"property": "adsorption energy", "adsorbate": "SiH4", "adsorbate_name": "silane", "adsorbate_formula": "H4Si", "surface": "bare RuAl(110)", "series": ["Adsorption of the hydrides of Si, P, S and Cl on bare RuAl(110), changing the element", "Adsorption of the chlorosilanes on bare RuAl(110), changing the number of Cl", "Adsorption of the methylsilanes on bare RuAl(110), changing the number of methyl groups", "Adsorption of the dimethylaminosilanes on bare RuAl(110), changing the number of amino groups", "Adsorption of SiHx on bare RuAl(110), changing the number of H", "Adsorption of the compounds SiX4 on bare RuAl(110), changing the ligands", "Adsorption of the compounds MH4 on bare RuAl(110), changing the central atom M", "Adsorption of SiH4 on bare silicides and aluminides, changing the compound"], "definition": "The energy of the slab with one adsorbate, less those of the relaxed clean slab and the free adsorbate, so that a negative one means binding. It has no zero-point, thermal or spin–orbit term.", "method": "Plane-wave PAW DFT, with a dipole correction and Gaussian smearing of 0.2 eV, extrapolated to none. r²SCAN+rVV10 relaxed the slabs at a cutoff of 570 eV with a shifted 2×2 mesh, and their energies are single points with a Γ-centred 3×3 mesh. rev-vdW-DF2, vdW-DF2 and RPBE each relaxed the lowest structure and its references again, with no search of its own (so a looser form may be lower in it) and with the slab scaled to its own lattice, at 510 eV (570 for vdW-DF2). The free adsorbate is in a box, at Γ with 0.01 eV of smearing. The DFT code's cutoffs are the middle of a smooth edge, and its single points have its search for lower electronic states. The slab's runs have no spin, though r²SCAN+rVV10 would lower the clean one's free energy at this smearing by 0.04 eV by making it magnetic, which is probably an artefact.", "slab": "The slab was cut from the bulk crystal, with 4 atomic layers. The lowest 2 are held at the bulk's places. Its cell has 32 Ru and 32 Al, and one adsorbate on one side, which is 1.00 per nm².", "search": "The learned potential PET-MAD with D3 and another learned potential proposed poses from 208 starts and 48 further moves. DFT took a few steps in 10 trials, and went on to relax 6. The search was for the whole molecule, and didn't look for its reactions, whose products may lie much lower. Starts were put in contact, so a barrier may lie between the gas and a structure here.", "known_errors": "Against 21 measured energies of atoms, CH₃, CO and NO on late transition metals, most at a higher coverage than ours, r²SCAN+rVV10 failed our check. It missed them by 0.55 eV on average (23% of their mean), always binding too strongly, and changes between like cases by 0.14 eV (38%). The other methods' errors in the energies were 20% in rev-vdW-DF2, 8% in vdW-DF2 and 8% in RPBE. For CO and NO alone r²SCAN+rVV10's error was 51%, and it put CO on another site on 4 of 5 metals where it is measured on top. None of those adsorbates had Si. Against the RPA on its own structures, on Cu, Ru, Mo and TiN, r²SCAN+rVV10 bound molecules more strongly by 0.42 eV on average (44%, in 38 cases), and atoms and radicals by 0.45 eV (12%, in 17). rev-vdW-DF2 did so by 21% and 13%. In 70 random cases, two searches that were at least as thorough as this one differed by over 0.05 eV in five (by up to 1.2 eV, or about 50%), and in a sixth only one of them found a minimum with the molecule whole. So a lower structure is missed in a few per cent or more. In 25 cases, 1.3 to 2 times the area moved the energy by 0.02 eV on average (1%), and 0.19 at most. On ten metallic faces two more held layers moved CO's and O's energies by 0.06 eV on average (2%), and by 0.13 at most.", "outcome": "No start stayed whole when DFT relaxed it, even one that began with no bond to the surface, so there is no value for the whole adsorbate. The rest is for the lowest product of those starts or of the same at other sites, which needn't be the lowest that there is.", "energy_of_that_product_eV": {"r²SCAN+rVV10": -3.26, "rev-vdW-DF2": -2.87, "vdW-DF2": -1.51, "RPBE": -2.26}, "agreement": "The 4 functionals agree on the sign. They span 1.75 eV, or 54% of r²SCAN+rVV10's value.", "in_r²SCAN+rVV10": {"geometry": {"about": "A bond here is a distance within 0.4 Å of the sum of two covalent radii, or 0.3 Å with H.", "binding": "It is split into SiH2 (bonded to the surface's Ru) and 2 × H (bonded to the surface's Ru). Within the adsorbate 2 Si–H bonds opened.", "bonds_to_the_surface": {"adsorbate Si (which had bonds to 4 H) to surface Ru": {"ang": [2.39, 2.4], "bond_index_ICOBI": [0.64, 0.63]}, "adsorbate H (which had bonds to 1 Si) to surface Ru": {"ang": [1.77, 1.77, 1.86, 1.86], "bond_index_ICOBI": [0.29, 0.29, 0.24, 0.24]}}, "height_of_its_lowest_Si_over_the_outermost_Al_and_Ru_ang": 1.94, "its_most_changed_bonds_free_and_adsorbed_ang": {"Si–H": [[1.481, 1.501], [1.481, 1.5]]}, "largest_move_in_the_slab_but_for_H_ang": {"Ru": 0.11}, "shortest_distance_to_its_periodic_images_ang": 6.0}, "rVV10's_term_within_the_whole_eV": -0.26, "bader_charges_e": {"net_on_the_adsorbate's_atoms": -0.44, "at_its_closest_bonds_before_and_after": {"adsorbate Si (which had bonds to 4 H)": [2.77, 1.68], "adsorbate H (which had bonds to 1 Si)": [-0.69, -0.37], "surface Ru": [-1.84, -1.82]}}, "dipole_of_the_free_adsorbate_debye": 0.0, "work_function_clean_and_covered_eV": [4.82, 5.0], "d_band_centre_of_the_clean_site_from_the_fermi_level_eV": {"Ru": -0.92}, "other_relaxed_structures": [{"binding": "It is split into SiH2 (bonded to the surface's Ru) and 2 × H (bonded to the surface's Ru). Within the adsorbate 2 Si–H bonds opened.", "energy_from_the_same_zero_eV": -3.18}], "structure": {"about": "In Å, from the slab's nearest atom, with z along the outward normal.", "cell_ang": [[11.907, 0.0, 0.0], [-5.954, 8.42, 0.0], [0.0, 0.0, 23.0]], "adsorbate": ["Si -1.52 -0.05 1.85", "H -1.54 -1.23 2.77", "H 1.43 -0.35 0.98", "H -1.50 1.11 2.80", "H -4.47 -0.35 0.98"], "nearest_atoms_of_the_slab": ["Ru 0.00 0.00 0.00", "Ru -3.04 0.00 0.00", "Ru -5.97 0.00 -0.06", "Ru 2.94 0.00 -0.06", "Al 1.46 -2.14 -0.11", "Al -4.50 -2.14 -0.11", "Al -4.50 2.13 -0.12", "Al 1.46 2.13 -0.12", "Al -1.52 -2.09 -0.12", "Al -1.52 2.09 -0.12", "Al -4.52 0.01 -2.21", "Al 1.48 0.00 -2.21", "Al 4.43 -2.09 -0.11"]}}, "as_the_other_functionals_relaxed_it": {"rev-vdW-DF2": {"lattice_longer_by_percent": 0.5, "bond_from_its_Si_to_Ru_ang": 2.41}, "vdW-DF2": {"lattice_longer_by_percent": 2.7, "bond_from_its_Si_to_Ru_ang": 2.46}, "RPBE": {"lattice_longer_by_percent": 1.5, "bond_from_its_Si_to_Ru_ang": 2.43}}, "orbital_levels_from_the_vacuum_eV": {"about": "An empty level within 1.2 eV of the vacuum is left out.", "r²SCAN+rVV10": {"free_adsorbate": {"highest_filled": -8.83}}}, "runs_below": "They are those on the slab with its adsorbate, and any that ran out of memory. The references' had like inputs, and are left out with their warnings. The first steps were stopped after six on purpose, which the DFT code can call a failure.", "run_times": ["relaxations with a learned potential, and not DFT (69 atoms): 26 s on one shared H100.", "search for poses with the learned potential PET-MAD-S 1.6.0 and D3 (69 atoms): 740 s on 16 vCPUs (AMD EPYC).", "r²SCAN+rVV10 first steps from several poses in the DFT code, 3 runs (69 atoms): 126 to 472 s each on 8 vCPUs (AMD EPYC).", "r²SCAN+rVV10 relaxation, 4 runs (69 atoms): 198 to 448 s each on 8 vCPUs (AMD EPYC).", "r²SCAN+rVV10 single point, 2 runs (69 atoms): 151 to 415 s each on 8 vCPUs (AMD EPYC).", "rev-vdW-DF2 relaxation (69 atoms): 94 s on 8 vCPUs (AMD EPYC).", "rev-vdW-DF2 single point (69 atoms): 54 s on 8 vCPUs (AMD EPYC).", "vdW-DF2 relaxation (69 atoms): 80 s on 8 vCPUs (AMD EPYC).", "vdW-DF2 single point (69 atoms): 75 s on 8 vCPUs (AMD EPYC).", "RPBE relaxation (69 atoms): 48 s on 8 vCPUs (AMD EPYC).", "RPBE single point (69 atoms): 50 s on 8 vCPUs (AMD EPYC)."]}